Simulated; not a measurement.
{"formula": "Ta5VC6", "space_group": "C2/m", "property": "orbital make-up of the electronic states", "method": {"name": "r²SCAN, with Löwdin's projections of the states", "program": "our DFT code", "known_error": "In our tests on 61 crystals, our DFT code and VASP agreed within 0.05 eV on a centre and 1 point on a share nine times in ten, but another choice of orbitals often changes a share by 10 to 60% of itself, and typically moves a centre by 0.1 eV, or by 0.3 for an early metal's d and 0.7 for a metal's p."}, "notes": ["Our DFT code projects the states on free atoms' orbitals, made orthogonal by Löwdin's method, and our own script averages over energy, so counts and shares are approximate.", "A shell's centre is the mean energy of the middle 80% of its filled states, over all its element's atoms, and its marks are the means around their 10% and 90% points. Its count includes its share of the bonds, so a formally empty shell has one too.", "Energies are from the Fermi level, and states are counted down to −17 eV. A shell may have gaps between its marks, so its centre is a mean and needn't be a level. Weight in a distant band can pull a mark far out, and the centre too.", "Densities of states are of both spins, and are converged to about 5%, except beside narrow peaks and in dips. Those at the Fermi level are averaged over about 0.1 eV, so beside a steep edge they take in its tail.", "The rest of the states lies in shells that aren't named, such as most elements' outer s, or in no orbital, as between the atoms. Most metals' empty p shells aren't projected on, so their neighbours' counts and shares take in part of that weight.", "These states are calculated without spin–orbit coupling, which would split Ta 5d.", "The remaining notes are on the crystal's structure and ground state.", "r²SCAN can give a metal moments that are too large, or that the real one lacks, and can choose the wrong order."], "structure": {"cell": {"a": 5.424, "b": 9.405, "c": 5.418, "beta": 109.38}, "sites": [["Ta", "2a", 0, 0, 0], ["Ta", "4g", 0, 0.337, 0], ["Ta", "4h", 0, 0.1658, 0.5], ["V", "2d", 0, 0.5, 0.5], ["C", "4i", 0.2518, 0, 0.7478], ["C", "8j", 0.2488, 0.3339, 0.7489]], "relaxed_in": "r²SCAN", "starting_structure": "a calculated one from the Alexandria database"}, "values": {"filled_shells": {"Ta 5d": {"electrons_per_atom": 3.7, "centre_eV": null, "lower_mark_eV": null, "upper_mark_eV": -1.4}, "V 3d": {"electrons_per_atom": 3.7, "centre_eV": -2.98, "lower_mark_eV": -7.0, "upper_mark_eV": -0.4}, "C 2p": {"electrons_per_atom": 3.4, "centre_eV": -4.81, "lower_mark_eV": -7.0, "upper_mark_eV": -2.1}}, "states_at_the_fermi_level_per_eV_per_atom": 0.3, "mean_states_per_eV_per_atom_in_ranges_from_the_fermi_level": {"−1.5 to 0 eV": 0.28, "−0.3 to 0 eV": 0.3, "0 to 0.3 eV": 0.34, "0 to 1.5 eV": 0.42}, "shares_at_the_fermi_level_percent": {"Ta 5d": 48, "V 3d": 25, "C 2p": 22, "the rest": 4}, "states_at_the_fermi_level_per_eV_per_atom_of_its_element": {"Ta 5d": 0.34, "V 3d": 0.9, "C 2p": 0.13}}, "ground_state": {"method": "r²SCAN", "program": "our DFT code", "energy_above_hull_meV_per_atom": 19, "magnetic_order": "antiferromagnetic"}, "notes_on_the_results": {"notes": ["Part of Ta 5d lies far down, among the s bands, which pull its lower mark down to −11.3 eV, and can pull its centre too, which comes out at −5.26 eV, so neither is given as a value.", "Within 1.5 eV of the Fermi level the density of states, per eV and atom and averaged over about 0.1 eV, is highest (0.56) at the upper end of that range. Within 1.5 eV of the Fermi level it is lowest (0.20) at the lower end of that range."]}, "run_times": {"this_property": ["Our DFT code, r²SCAN single point with density of states (24 atoms, 210 k-points, 1,144-point k-mesh for the density of states, spin-polarised): 2.0 min on 16 vCPUs (AMD EPYC)."]}}